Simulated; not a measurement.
{"formula": "BaYCuTe3", "space_group": "Cmcm", "property": "point defect", "of": {"defect": "Fe on Cu's site"}, "method": {"name": "r²SCAN+rVV10 supercell at one k-point, searched from several starting structures in PBEsol, corrected for its size, and set against HSE06's band edges", "program": "VASP 6.6.1, with our DFT code for the band edges and the permittivity, and pydefect 0.10.1 for the correction", "known_error": "Twenty-nine levels of Ti to Cu, nearly all in tetrahedral semiconductors, were 0.2 eV from measured ones on average, but both in gaps of over 3.5 eV were 0.8 too high; formation energies were 0.5 eV off for Schottky and Frenkel pairs, nearly all in halides, and a like calculation of neutral oxygen vacancies was 0.8 eV off."}, "notes": ["Charges from +3 to −1 were calculated, in a supercell of 48 atoms whose images lie 9.9 Å apart. There, at one mean-value k-point, away from Γ, VASP relaxed 27 defect structures with PBEsol, and then, with r²SCAN+rVV10, the best at each charge that the defect held. A relaxation stops, often at its first step in the second functional, once it is predicted to gain under 4 meV more in the first or 8 meV in the second, and that gain is counted. One that runs out of steps may have up to 50 meV left. The size correction (after Kumagai and Oba) uses a static permittivity of 13.5 to 17.6 by axis.", "Where Fe has a partly filled d or f shell, its levels are less sure, since r²SCAN misplaces such a shell.", "Only the nearest neighbours are listed, so longer bonds may be left out.", "The remaining notes are on the crystal's structure and ground state.", "r²SCAN+rVV10 puts Cu's and Ag's filled d levels too high, so such a compound's gap is typically 0.6 to 1.1 eV too narrow, and can close.", "With spin–orbit coupling a gap in r²SCAN+rVV10 is usually too narrow, so it needn't be nearer the real one than the gap without."], "caution": "Some of these results are doubtful; see the notes after them.", "structure": {"cell": {"a": 4.41, "b": 14.79, "c": 11.355}, "sites": [["Ba", "4c", 0, 0.2507, 0.25], ["Y", "4a", 0, 0, 0], ["Cu", "4c", 0, 0.5334, 0.25], ["Te", "4c", 0, 0.9306, 0.25], ["Te", "8f", 0, 0.3625, 0.5613]], "relaxed_in": "r²SCAN+rVV10", "starting_structure": "a measured one from the Crystallography Open Database"}, "values": {"host_band_gap_eV": 1.16, "stable_charges": [1, 0], "transition_levels": [{"charges": "+1/0", "above_valence_band_eV": 0.58, "below_conduction_band_eV": 0.58}], "formation_energy_with_fermi_level_at_valence_band_top_eV": {"+2": 0.11, "+1": 0.06, "0": 0.64}, "formation_energy_with_fermi_level_in_mid_gap_eV": 0.64, "growth_for_these_energies": {"favours_the_defect": "most", "chemical_potentials_from_elements_at_0_K_eV": {"Fe": 0.0, "Cu": -0.2}, "in_equilibrium_with": ["elemental Fe", "solid BaTe from the Materials Project", "solid BaY₂Te₄ from the Materials Project", "solid FeTe from the Materials Project"]}, "unpaired_electrons": {"+1": 4, "0": 3}, "capture_of_a_carrier": {"charge_before": 0, "captures": "hole", "zero_phonon_line_eV": 0.58, "relaxation_energy_eV": 0.25, "mean_phonon_energy_meV": 16, "huang_rhys_factor": 15.6, "classical_barrier_to_nonradiative_capture_eV": 0.11, "emission_peak_if_radiative_eV": 0.33, "emission_width_at_300_K_eV": 0.27}}, "ground_state": {"method": "r²SCAN+rVV10", "program": "our DFT code", "energy_above_hull_meV_per_atom": 0, "magnetic_order": "none"}, "notes_on_the_results": {"notes": ["Aligned by the mean electrostatic potential, HSE06's valence-band top lies 0.36 eV below r²SCAN+rVV10's, and its conduction-band bottom 0.06 eV above r²SCAN+rVV10's, whose gap is 0.74 eV with the supercell's settings. These values leave out spin–orbit coupling, which narrows the ground state's gap by 0.19 eV. Unless it is said below, a deep level stays put while those edges move, so its depth changes by that edge's shift.", "At a charge of +1, with four unpaired electrons and 91% of the atoms' spin on one Fe, it has 4 Te at 2.66 Å, where Cu had 4 Te at 2.64 to 2.68 Å. At a charge of 0, with three unpaired electrons and 97% of the atoms' spin on one Fe, it has 4 Te at 2.68 to 2.74 Å, where Cu had 4 Te at 2.64 to 2.68 Å.", "At a charge of 0 the defect can capture a hole from the valence-band top, which frees 0.58 eV. The atoms then move, by 2.7 amu^½ Å in mass-weighted distance, and give 0.25 eV to phonons, so the emission peaks at 0.33 eV. Of that relaxation, 0.10 eV is the correction for the cell's size, mostly for the ions' polarisation beyond it. The motion and its forces are only those within the cell. By the forces that set off that motion, the phonons' mean energy is 16 meV, and so the Huang–Rhys factor is 16. That makes the band 0.15 eV wide at half its height in the cold, and 0.27 eV at 300 K. The two states' parabolas cross 0.11 eV up, which is the classical barrier to capture without light. Any error in HSE06's gap passes into these energies. Stiff modes rule the phonons' mean energy, so the Huang–Rhys factor is a lower bound. This isn't the light of a transition within Fe's own d or f shells, which wasn't calculated. In our tests in GaN, this method's emission peaks were 0.15 to 0.9 eV too low.", "With the Fermi level at the valence-band top, the formation energy is 2.09 eV at a charge of +3. By these runs that charge is never stable, and in a larger cell the defect may not keep it."]}, "run_times": {"this_property": ["Our DFT code, r²SCAN single point, 2 runs (12 atoms): 10 s (24 k-points) and 18 s (120 k-points) on 4 vCPUs (AMD EPYC).", "Our DFT code, r²SCAN single point with band energies (12 atoms, 80 k-points, bands at 82 k-points): 15 s on 16 vCPUs (AMD EPYC).", "Our DFT code, r²SCAN single point with band energies (12 atoms, 80 k-points, bands at 17 k-points): 11 s on 4 vCPUs (AMD EPYC).", "Our DFT code, HSE06 single point with band energies (12 atoms, 48 k-points, bands at 1 k-point): 3.0 min on 16 vCPUs (AMD EPYC).", "Our DFT code, HSE06 single point (12 atoms, 48 k-points): 2.6 min on 16 vCPUs (AMD EPYC).", "Our DFT code, r²SCAN single point with band energies (12 atoms, 81 k-points, bands at 4 k-points): 20 s on 4 vCPUs (AMD EPYC).", "Our DFT code, r²SCAN DFPT Γ-point phonons, permittivity and Born charges with their ground state (12 atoms, 80 k-points, 605-point k-mesh for the density and further k-points of its own for the field's response): 2.7 min on 16 vCPUs (AMD EPYC).", "pydefect, finite-size charge corrections, 29 runs: 2 to 5 s each on 4 vCPUs (AMD EPYC), summing to 81 s.", "Its runs, timed or not, include those on the perfect crystal, and any on an element, but not those behind its hull of competing phases."]}}